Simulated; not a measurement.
{"formula": "Rb2Ce3S6", "space_group": "C2/m", "property": "plasma frequency and Fermi velocity", "method": {"name": "r²SCAN+rVV10", "program": "The DFT code and BoltzTraP2 26.3.1", "known_error": "In our tests on 28 metals, its plasma frequencies missed the measured ones by 13% in the median and were mostly too high, most of all in the magnets Fe and FeSn, at 1.7 and 2.6 times the measured."}, "notes": ["BoltzTraP2 interpolated the bands from 504 irreducible k-points. The sums over the Fermi surface are at 300 K, without spin–orbit coupling. The plasma frequency is Drude's, unscreened. All electrons are taken to have one mean free path λ, which isn't calculated. Correlations that make electrons heavier are left out.", "These are the figures of the magnetic order that is given, and can change much with that order.", "Where Ce's 4f states lie at the Fermi level, their correlation can make the real velocity and plasma frequency far lower.", "The remaining notes are on the crystal's structure and ground state.", "r²SCAN leaves the 4f electron of trivalent Ce at the Fermi level, which can make an insulator a metal. A partly filled 4f shell has several states in r²SCAN, and a calculation can end in one that is up to 0.1 eV per atom above the lowest.", "r²SCAN+rVV10 can give a metal moments that are too large, or that the real one lacks, and can choose the wrong order."], "caution": "Some of these results are doubtful; see the notes after them.", "structure": {"cell": {"a": 7.211, "b": 12.484, "c": 8.042, "beta": 107.3}, "sites": [["Rb", "4g", 0, 0.1672, 0], ["Ce", "2c", 0, 0, 0.5], ["Ce", "4h", 0, 0.3343, 0.5], ["S", "4i", 0.267, 0, 0.309], ["S", "8j", 0.2283, 0.1681, 0.6901]], "relaxed_in": "r²SCAN+rVV10", "starting_structure": "a calculated one from the Alexandria database"}, "values": {"plasma_frequency_eV": 0.26, "rms_fermi_velocity_1e5_m_per_s": 0.21, "resistivity_times_mean_free_path_1e-16_ohm_m2": 174, "lowest_plasma_frequency_eV": 0.03, "highest_plasma_frequency_eV": 0.31, "resistivity_times_mean_free_path_along_best_axis_1e-16_ohm_m2": 116, "resistivity_times_mean_free_path_along_worst_axis_1e-16_ohm_m2": null, "spin_polarisation_of_current_percent": 100}, "ground_state": {"method": "r²SCAN+rVV10", "program": "dft", "energy_above_hull_meV_per_atom": 21, "magnetic_order": "ferromagnetic", "kind_of_order_is_decided_in_this_method": false}, "notes_on_the_results": {"notes": ["The plasma frequency is 0.31 eV along b, 0.31 along a and 0.03 normal to the ab plane, with a root mean square of 0.26.", "The resistivity times λ is 116 × 10⁻¹⁶ Ω m² along b, 117 along a and 15000 normal to the ab plane, with a harmonic mean of 174. A product of over 999 isn't given as a value, since it is only rough, and the k-mesh's noise can make it far too low.", "The mean plasma frequency is 0.26 eV for the majority spin and 0.00 eV for the minority spin, which add in squares. In these sums the two spins have 1.85 and 0.00 states per eV and atom. With one relaxation time, the current's spin polarisation is 100%, in favour of the majority spin.", "A plasma frequency under 0.2 eV may be mostly the k-mesh's noise.", "The remaining notes are on the crystal's structure and ground state.", "The magnetic order is undecided, since the lowest states are too close to rank with confidence."]}, "run_times": {"this_property": ["r²SCAN+rVV10 single point with band energies, 5 runs (11 atoms, 288 k-points, spin-polarised): from 56 s (bands at 72 k-points) to 2.6 min (bands at 320 k-points) on 16 vCPUs (Intel Xeon), summing to 7.0 min.", "BoltzTraP2, band interpolation and Boltzmann transport, 3 runs (11 atoms, 3 bands): from 2 s (72 irreducible k-points) to 3 s (504 irreducible k-points) on 4 vCPUs (Intel Xeon), summing to 8 s.", "Together these used 1.9 vCPU-hours."]}}